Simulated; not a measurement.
{"formula": "Ni3PtZn4", "space_group": "Pmmm", "property": "orbital make-up of the electronic states", "method": {"name": "r²SCAN, with Löwdin's projections of the states", "program": "our DFT code", "known_error": "In our tests on 61 crystals, our DFT code and VASP agreed within 0.05 eV on a centre and 1 point on a share nine times in ten, but another choice of orbitals often changes a share by 10 to 60% of itself, and typically moves a centre by 0.1 eV, or by 0.3 for an early metal's d and 0.7 for a metal's p."}, "notes": ["Our DFT code projects the states on free atoms' orbitals, made orthogonal by Löwdin's method, and our own script averages over energy, so counts and shares are approximate.", "A shell's centre is the mean energy of the middle 80% of its filled states, over all its element's atoms, and its marks are the means around their 10% and 90% points. Its count includes its share of the bonds, so a formally empty shell has one too.", "In our tests against measurement (in arXiv:1505.05245 and arXiv:2007.11150), r²SCAN put the d states of Zn and Cd 1.6 to 3.2 eV too high.", "Energies are from the Fermi level, and states are counted down to −12 eV, or −17 for Zn 3d. A shell may have gaps between its marks, so its centre is a mean and needn't be a level. Weight in a distant band can pull a mark far out, and the centre too.", "Densities of states are of both spins, and are converged to about 5%, except beside narrow peaks and in dips. Those at the Fermi level are averaged over about 0.1 eV, so beside a steep edge they take in its tail.", "These states are calculated without spin–orbit coupling, which would split Pt 5d."], "caution": "Some of these results are doubtful; see the notes after them.", "values": {"filled_shells": {"Ni 3d": {"electrons_per_atom": 9.1, "centre_eV": -1.61, "lower_mark_eV": -3.3, "upper_mark_eV": -0.8}, "Pt 5d": {"electrons_per_atom": 9.3, "centre_eV": -3.68, "lower_mark_eV": -6.5, "upper_mark_eV": -1.5}, "Zn 3d": {"electrons_per_atom": 10.0, "centre_eV": -7.42, "lower_mark_eV": -7.9, "upper_mark_eV": -6.6}}, "states_at_the_fermi_level_per_eV_per_atom": 0.27, "mean_states_per_eV_per_atom_in_ranges_from_the_fermi_level": {"−1.5 to 0 eV": 1.4, "−0.3 to 0 eV": 0.33, "0 to 0.3 eV": 0.25, "0 to 1.5 eV": 0.32}, "shares_at_the_fermi_level_percent": {"Ni 3d": 47, "Pt 5d": 7, "Zn 3d": 2, "the rest": 44}, "states_at_the_fermi_level_per_eV_per_atom_of_its_element": {"Ni 3d": 0.34, "Pt 5d": 0.15, "Zn 3d": 0.01}}, "structure": {"cell": {"a": 3.344, "b": 3.841, "c": 7.658}, "sites": [["Ni", "1a", 0, 0, 0], ["Ni", "2r", 0, 0.5, 0.242], ["Pt", "1c", 0, 0, 0.5], ["Zn", "1f", 0.5, 0.5, 0], ["Zn", "1h", 0.5, 0.5, 0.5], ["Zn", "2s", 0.5, 0, 0.2382]], "relaxed_in": "r²SCAN", "starting_structure": "a calculated one from the Alexandria database"}, "ground_state": {"method": "r²SCAN", "program": "our DFT code", "energy_above_hull_meV_per_atom": 15, "magnetic_order": "none"}, "notes_on_the_results": {"notes": ["Within 1.5 eV of the Fermi level the density of states, per eV and atom and averaged over about 0.1 eV, is highest (3.10) at −1.05 eV. It stays above half of that from −1.48 to −0.88 eV. Within 1.5 eV of the Fermi level it is lowest (0.25) at +0.15 eV.", "The rest of the states lies in shells that aren't named, such as most elements' outer s, or in no orbital, as between the atoms. At the Fermi level it is so large that the named shells are a poor description. Most metals' empty p shells aren't projected on, so their neighbours' counts and shares take in part of that weight."]}, "run_times": {"this_property": ["Our DFT code, r²SCAN single point with density of states (8 atoms, 495 k-points, 3,060-point k-mesh for the density of states): 22 s on 16 vCPUs (AMD EPYC)."]}}